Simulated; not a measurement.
{"formula": "YBO3", "space_group": "C2/c", "property": "Seebeck coefficient against doping and temperature", "of": {"carriers": "holes"}, "method": {"name": "Boltzmann equation at a constant relaxation time, on HSE06's bands with spin–orbit coupling, as our own script fitted them to its levels and r²SCAN's", "program": "The DFT code and BoltzTraP2 26.3.1", "known_error": "In our only tests with gaps over 1 eV in r²SCAN, on three oxides and TiCoSb, whose gaps reach 2.2 eV, it fell short of all 14 measured coefficients, typically by a third. Our checks add no k-points between the lines that a note describes, so a value can occasionally be off by several times what they show, above all where many bands cross near an edge, as in a supercell."}, "notes": ["Each mass is that of one parabolic band with as many holes and the same conductivity or Seebeck coefficient.", "The values without an axis are for grains of all orientations side by side. In so low a symmetry the axes are the conductivity's principal ones, which are found anew at each doping and temperature.", "While one sign of carrier conducts, the coefficient depends on how the relaxation time changes with energy, and not on its length. The second set of values has scattering in proportion to the density of states, which in doped crystals missed measurements by more, nearly always falling short, and sometimes had the wrong sign.", "Doping only moves the Fermi level in the static crystal's bands, which is crude at 10²¹ per cm³. Phonon drag and polarons are left out, and whether the crystal can be so doped or so heated isn't calculated.", "The remaining notes are on the crystal's structure and ground state.", "The gap in r²SCAN is typically 20 to 30% too narrow, by our tests."], "caution": "Some of these results are doubtful; see the notes after them.", "values": {"net_doping_per_cm3": [1e+18, 1e+19, 1e+20, 1e+21], "seebeck_coefficient_microvolt_per_K": {"300 K": [744, 546, 348, 152], "600 K": [800, 602, 403, 205], "900 K": [830, 632, 434, 235]}, "seebeck_coefficient_with_scattering_by_density_of_states_microvolt_per_K": {"300 K": [724, 526, 328, 135], "600 K": [786, 587, 389, 192], "900 K": [817, 619, 420, 222]}, "seebeck_coefficient_by_axis_microvolt_per_K": {"best conducting": {"300 K": [742, 543, 345, 150], "600 K": [800, 602, 403, 206], "900 K": [830, 631, 433, 234]}, "second": {"300 K": [757, 558, 359, 155], "600 K": [792, 593, 394, 192], "900 K": [821, 623, 424, 225]}, "third": {"300 K": [752, 554, 357, 173], "600 K": [820, 622, 423, 226], "900 K": [856, 658, 459, 261]}}, "conductivity_over_relaxation_time_1e18_per_ohm_m_s": {"300 K": [0.0081, 0.081, 0.8, 7.6], "600 K": [0.0065, 0.065, 0.65, 6.2], "900 K": [0.0054, 0.054, 0.54, 5.1]}, "conductivity_over_relaxation_time_by_axis_1e18_per_ohm_m_s": {"best conducting": {"300 K": [0.02, 0.2, 2.0, 18], "600 K": [0.016, 0.16, 1.6, 15], "900 K": [0.013, 0.13, 1.3, 12]}, "second": {"300 K": [0.003, 0.03, 0.3, 3.1], "600 K": [0.0025, 0.025, 0.25, 2.3], "900 K": [0.0019, 0.019, 0.19, 1.8]}, "third": {"300 K": [0.0013, 0.013, 0.13, 1.2], "600 K": [0.0012, 0.012, 0.12, 1.2], "900 K": [0.0011, 0.011, 0.11, 1.1]}}, "fermi_level_below_the_valence_band_top_eV": {"300 K": [-0.17, -0.11, -0.05, 0.03], "600 K": [-0.38, -0.26, -0.14, -0.01], "900 K": [-0.62, -0.44, -0.26, -0.07]}, "conductivity_mass_in_electron_masses": {"300 K": [3.5, 3.5, 3.5, 3.7], "600 K": [4.3, 4.3, 4.3, 4.6], "900 K": [5.2, 5.2, 5.2, 5.5]}, "seebeck_mass_in_electron_masses": {"300 K": [7.0, 7.0, 6.9, 6.2], "600 K": [5.4, 5.4, 5.3, 5.0], "900 K": [4.5, 4.5, 4.5, 4.3]}, "highest_power_factor_over_relaxation_time_1e10_W_per_m_K2_s": {"300 K": 18, "600 K": 26, "900 K": 28}, "doping_at_that_power_factor_per_cm3": {"300 K": 8e+20, "600 K": 1e+21, "900 K": 1e+21}, "seebeck_coefficient_at_that_power_factor_microvolt_per_K": {"300 K": 174, "600 K": 205, "900 K": 235}, "gap_of_these_bands_eV": 7.19}, "structure": {"cell": {"a": 11.325, "b": 6.55, "c": 9.562, "beta": 112.83}, "sites": [["Y", "4c", 0.25, 0.25, 0], ["Y", "8f", 0.0856, 0.2438, 0.4993], ["B", "4e", 0, 0.8235, 0.25], ["B", "8f", 0.1197, 0.4626, 0.2468], ["O", "4e", 0, 0.3662, 0.25], ["O", "8f", 0.0482, 0.0667, 0.8915], ["O", "8f", 0.1078, 0.309, 0.748], ["O", "8f", 0.1256, 0.4083, 0.1029], ["O", "8f", 0.2222, 0.4075, 0.388]], "relaxed_in": "r²SCAN", "starting_structure": "a calculated one from the Open Quantum Materials Database"}, "ground_state": {"method": "r²SCAN", "program": "dft", "energy_above_hull_meV_per_atom": 0, "magnetic_order": "none"}, "notes_on_the_results": {"notes": ["The bands are r²SCAN's, corrected by a fit to HSE06's own levels at 36 k-points. Near the edges the fit misses a point that is left out of it by about 4 meV, on average.", "The bands have a gap of 7.19 eV, against a gap of 5.98 eV in r²SCAN with spin–orbit coupling.", "Within 0.3 eV of their top, the valence bands have maxima at a point near k = (0.36, 0, 0.17) (2 valleys) and at Γ (one valley, 0.28 eV lower). Here k is in the reciprocal axes of the conventional cell. Valleys with a barrier of under 15 meV between them count as one. Where two bands cross, the interpolation can make the crossing look like a valley.", "The sums count the calculated bands' states within 1.2 eV of the band edges, with BoltzTraP2's limit on the Fermi function's argument (fd._FD_XMAX) set to 60. For the second set, our script finds the mean squared velocity at each energy in bins of 0.005 meV, on up to eight randomly shifted k-meshes.", "BoltzTraP2 interpolated the bands from 856 k-points that symmetry leaves distinct, and misses further points near the edges by about 1 meV. The crystal's lattice planes lie up to 8.8 Å apart, so each k-point near a band edge was put on a line of 16 across the zone, at right angles to those planes. As a check, the sums were repeated with lines of half as many, and with a Fourier series that is smoother from one line to the next, each time with other random shifts. That changes the given tables of Seebeck coefficients and conductivities by 5% or less, with a coefficient's size taken as at least 86 μV/K and at most 500.", "The highest power factor is sought among the dopings of 10¹⁷ to 10²¹ per cm³ that give the coefficient the carriers' own sign, and leave the Fermi level within 0.5 eV of the gap. At 600 and 900 K it is still rising at one of those limits."]}, "run_times": {"this_property": ["r²SCAN+SOC single point with band energies, 9 runs (30 atoms, 30 k-points): from 9 s (bands at 9 k-points) to 69 s (bands at 60 k-points) on 16 vCPUs, summing to 5.5 min.", "Gaussian-process model of a hybrid's correction to the bands, 3 runs: 3 to 5 s each on 4 vCPUs (Intel Xeon), summing to 11 s.", "HSE06+SOC single point with band energies, 4 runs (30 atoms, 15 k-points, light settings): from 78 s (bands at 6 k-points) to 1.8 min (bands at 9 k-points) on 32 vCPUs (Intel Xeon), summing to 5.8 min.", "r²SCAN+SOC single point with band energies, 8 runs (30 atoms, 30 k-points): from 47 s (bands at 71 k-points) to 1.8 min (bands at 72 k-points) on 16 vCPUs (Intel Xeon), summing to 9.0 min.", "BoltzTraP2, band interpolation and Boltzmann transport, 3 runs (30 atoms, 26 bands): from 60 s (564 irreducible k-points) to 71 s (856 irreducible k-points) on 4 vCPUs (Intel Xeon), summing to 3.2 min.", "BoltzTraP2, band interpolation and search for valleys (30 atoms, 26 bands, 292 irreducible k-points): 6 s on 4 vCPUs (Intel Xeon).", "Together these used 7.2 vCPU-hours."]}}